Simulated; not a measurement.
{"formula": "C4H7AsO2S2", "space_group": "Fdd2", "property": "orbital make-up of the electronic states", "method": {"name": "r²SCAN+rVV10, with Löwdin's projections of the states", "program": "our DFT code", "known_error": "In our tests on 61 crystals, our DFT code and VASP agreed within 0.05 eV on a centre and 1 point on a share nine times in ten, but another choice of orbitals often changes a share by 10 to 60% of itself, and typically moves a centre by 0.1 eV, or by 0.3 for an early metal's d and 0.7 for a metal's p."}, "notes": ["Our DFT code projects the states on free atoms' orbitals, made orthogonal by Löwdin's method, and our own script averages over energy, so counts and shares are approximate.", "A shell's centre is the mean energy of the middle 80% of its filled states, over all its element's atoms, and its marks are the means around their 10% and 90% points. Its count includes its share of the bonds, so a formally empty shell has one too.", "Energies are from the valence-band top, and states are counted down to −12 eV, or −17 for As 4s. A shell may have gaps between its marks, so its centre is a mean and needn't be a level. Weight in a distant band can pull a mark far out, and the centre too.", "The shares of the highest filled and the lowest empty state are means over any states that are degenerate with them. Those within 0.3 eV can differ, since a flatter band nearby can outweigh that state.", "The rest of the states lies in shells that aren't named, such as most elements' outer s, or in no orbital, as between the atoms.", "The remaining notes are on the crystal's structure and ground state.", "In a crystal of molecules, the gap in r²SCAN+rVV10 was typically 35 to 45% narrower than by G₀W₀ in our tests."], "caution": "Some of these results are doubtful; see the notes after them.", "structure": {"cell": {"a": 12.584, "b": 32.722, "c": 6.479}, "sites": [["C", "16b", 0.0008, 0.0594, 0], ["C", "16b", 0.0178, 0.2769, 0.3333], ["C", "16b", 0.081, 0.0794, 0.1445], ["C", "16b", 0.085, 0.3007, 0.4872], ["H", "16b", 0.0232, 0.1578, 0.0528], ["H", "16b", 0.0212, 0.471, 0.5547], ["H", "16b", 0.038, 0.2427, 0.9159], ["H", "16b", 0.0373, 0.0923, 0.2756], ["H", "16b", 0.0709, 0.4221, 0.4911], ["H", "16b", 0.0676, 0.2573, 0.237], ["H", "16b", 0.1284, 0.2781, 0.5797], ["As", "16b", 0.0642, 0.3509, 0.0401], ["O", "16b", 0.0205, 0.3226, 0.6286], ["O", "16b", 0.1219, 0.3635, 0.2913], ["S", "16b", 0.054, 0.0548, 0.7384], ["S", "16b", 0.0641, 0.191, 0.6676]], "relaxed_in": "r²SCAN+rVV10", "starting_structure": "a measured one from the Crystallography Open Database"}, "values": {"filled_shells": {"C 2p": {"electrons_per_atom": 2.8, "centre_eV": -5.64, "lower_mark_eV": -9.6, "upper_mark_eV": -2.3}, "H 1s": {"electrons_per_atom": 0.6, "centre_eV": -5.85, "lower_mark_eV": -10.4, "upper_mark_eV": -2.1}, "As 4s": {"electrons_per_atom": 1.7, "centre_eV": -9.18, "lower_mark_eV": -14.1, "upper_mark_eV": -1.8}, "As 4p": {"electrons_per_atom": 2.3, "centre_eV": -3.48, "lower_mark_eV": -8.6, "upper_mark_eV": -1.0}, "O 2p": {"electrons_per_atom": 4.7, "centre_eV": -4.14, "lower_mark_eV": -8.8, "upper_mark_eV": -1.4}, "S 3p": {"electrons_per_atom": 4.2, "centre_eV": -2.14, "lower_mark_eV": -6.2, "upper_mark_eV": -0.2}}, "shares_within_0.3_eV_of_the_valence_band_top_percent": {"S 3p": 77, "O 2p": 5, "As 4p": 5, "C 2p": 5, "H 1s": 4, "As 4s": 3, "the rest": 2}, "shares_within_0.3_eV_of_the_conduction_band_bottom_percent": {"As 4p": 38, "S 3p": 32, "C 2p": 5, "As 4s": 4, "H 1s": 2, "O 2p": 2, "the rest": 16}, "shares_of_the_highest_filled_state_percent": {"S 3p": 86, "H 1s": 5, "C 2p": 3, "As 4p": 2, "O 2p": 2, "As 4s": 1, "the rest": 1}, "shares_of_the_lowest_empty_state_percent": {"As 4p": 43, "S 3p": 26, "C 2p": 5, "H 1s": 4, "O 2p": 2, "As 4s": 2, "the rest": 19}}, "ground_state": {"method": "r²SCAN+rVV10", "program": "our DFT code", "energy_above_hull_meV_per_atom": 159, "magnetic_order": "none"}, "notes_on_the_results": {"notes": ["What a shell has below the lowest energy that is counted, as in the 2s bands of N, O and F, is left out, so its count can be short. That limit may run through a band here, so the marks and centres of H 1s may depend on it."]}, "run_times": {"this_property": ["Our DFT code, r²SCAN+rVV10 single point with density of states (64 atoms, 5×5×5 k-mesh, 10×10×10 k-mesh for the density of states): 4.8 min on 16 vCPUs (AMD EPYC)."]}}